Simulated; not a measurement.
{"formula": "Rb2MnFe(CN)6", "space_group": "R-3m", "property": "band gap", "method": {"name": "HSE06, without phonons or spin–orbit coupling", "program": "dft", "known_error": "In our tests on 44 magnetic insulators of 3d metals, HSE06 missed the measured gap, mostly an edge of absorption, by 0.7 eV on average, and was usually too wide."}, "notes": ["Whether the gap is direct is judged in the zone of the magnetic cell, which is twice as large as the crystal's primitive cell and folds its bands.", "If this gap lies between the filled and the empty d levels of Fe, HSE06 may overstate it, since in pyrite it sets such levels over 1 eV farther apart than GW does (Zhang and Jiang, 2021, Front. Chem. 9, 747972).", "Excitations within a partly filled d shell can absorb light far below this gap.", "The remaining notes are on the crystal's structure and ground state.", "r²SCAN can choose the wrong magnetic order, or give one to a crystal that really has none."], "caution": "The crystal's structure or ground state is in some doubt; see the notes after the results.", "structure": {"cell": {"a": 7.451, "c": 17.841}, "sites": [["Rb", "6c", 0, 0, 0.2412], ["Mn", "3a", 0, 0, 0], ["Fe", "3b", 0, 0, 0.5], ["C", "18h", 0.1193, 0.8807, 0.5597], ["N", "18h", 0.1382, 0.8618, 0.0712]], "relaxed_in": "r²SCAN", "starting_structure": "a calculated one from the Materials Project"}, "values": {"band_gap_eV": 4.91, "gap_type": "direct", "least_direct_gap_eV": 4.91}, "ground_state": {"method": "r²SCAN", "program": "dft", "energy_above_hull_meV_per_atom": 40, "band_gap_eV": 2.95, "magnetic_order": "antiferromagnetic", "kind_of_order_is_decided_in_this_method": false}, "notes_on_the_results": {"notes": ["The remaining notes are on the crystal's structure and ground state.", "The crystal's relaxation began in space group Fm-3m with 16 atoms in the primitive cell, and didn't keep that symmetry.", "The magnetic order is undecided, since the lowest states are too close to rank with confidence. The spins lie 7.4 Å or more apart and hardly couple, so they would be paramagnetic at all but the lowest temperatures."]}, "run_times": {"this_property": ["HSE06 single point with band energies (32 atoms, 16 k-points, bands at 2 k-points, spin-polarised): 1.8 min on 16 vCPUs (Intel Xeon)."]}}